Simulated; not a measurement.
{"formula": "Ag2CuPtO4", "space_group": "P2/m", "property": "Bader charges", "method": {"name": "r²SCAN+U (U = 3 eV on Cu), with Bader's analysis of the density", "program": "our DFT code", "known_error": "In our tests on over 100 crystals, our DFT code's and VASP's mean charges of an element differed by 0.01 e in the median, and by about 0.3 e at most, in perchlorates, where our DFT code's match a calculation with all the electrons."}, "notes": ["Sites are numbered by element in the order of the structure's list, and are given only where an element's atoms differ by 0.05 e or more.", "A Bader charge is not an oxidation state: in a salt it's usually smaller, and in an alloy it also counts how the atoms share the space.", "Our own script averages the atoms' charges, and gives any maximum of the density on a bond between two like atoms of a non-metal or metalloid to those atoms.", "The values leave out spin–orbit coupling.", "The remaining notes are on the crystal's structure and ground state.", "In our tests on ten oxides and oxychlorides of divalent Cu, the gap in r²SCAN with a U missed measured ones by 0.4 eV on average, and was from 1.0 too narrow to 0.4 too wide.", "r²SCAN+U can choose the wrong magnetic order, or give one to a crystal that really has none.", "Where Cu is beyond divalent, the gap and the moments can be false: r²SCAN with a U gave both to LaCuO₃, whose films are paramagnetic metals (Wang et al., arXiv:2504.07369, 2025)."], "structure": {"cell": {"a": 6.351, "b": 3.001, "c": 6.287, "beta": 118.78}, "sites": [["Ag", "1a", 0, 0, 0], ["Ag", "1d", 0.5, 0, 0], ["Cu", "1c", 0, 0, 0.5], ["Pt", "1h", 0.5, 0.5, 0.5], ["O", "2m", 0.3623, 0, 0.2605], ["O", "2n", 0.2186, 0.5, 0.5628]], "relaxed_in": "r²SCAN+U (U = 3 eV on Cu)", "starting_structure": "a calculated one, made by putting other elements into a structure from the Materials Project or the Crystallography Open Database and relaxing it with the learned potential PET-OMat"}, "values": {"mean_charges_e": {"Ag": 0.57, "Cu": 1.09, "Pt": 1.66, "O": -0.97}, "charges_of_unlike_sites_e": {"Ag1": 0.55, "Ag2": 0.6, "O1": -0.93, "O2": -1.02}, "mean_basin_volumes_Å3": {"Ag": 19.6, "Cu": 11.0, "Pt": 12.1, "O": 10.7}}, "ground_state": {"method": "r²SCAN+U", "program": "our DFT code", "energy_above_hull_meV_per_atom": 0, "magnetic_order": "antiferromagnetic"}, "run_times": {"this_property": ["Our DFT code, r²SCAN+U single point with Bader charges (16 atoms, 180 k-points, spin-polarised): 35 s on 16 vCPUs (AMD EPYC)."]}}